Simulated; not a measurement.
{"formula": "OsSe2", "space_group": "Pa-3", "property": "electron–phonon coupling and superconductivity", "method": {"name": "An attempt at harmonic phonons and their coupling to the electrons by linear response in PBEsol, with spin–orbit coupling, and then at the isotropic Eliashberg equations, with an assumed μ* of 0.13, the conventional value (arXiv:cond-mat/9604124), which we take at the phonons' root mean square energy", "program": "dft", "known_error": "In our tests on 11 heavy superconductors it gave 0.4 to 3.4 times the measured transition temperatures, and typically 0.8 times. Those runs had passed the checks that this one failed."}, "notes": ["The second relaxation has no spin–orbit coupling.", "It's in PBEsol since we don't run r²SCAN's linear response with spin–orbit coupling."], "caution": "Some of these results are doubtful; see the notes after them.", "structure": {"cell": {"a": 5.976}, "sites": [["Os", "4a", 0, 0, 0], ["Se", "8c", 0.3784, 0.3784, 0.3784]], "relaxed_in": "r²SCAN", "starting_structure": "a measured one from the Crystallography Open Database"}, "values": {"electron_phonon_coupling_lambda": null, "superconducting_temperature_K": null}, "ground_state": {"method": "r²SCAN", "program": "dft", "energy_above_hull_meV_per_atom": 0, "magnetic_order": "none"}, "notes_on_the_results": {"notes": ["No value is given. It is a semimetal or a poor metal, with a plasma energy of 0.7 eV in PBEsol, whose few carriers depend too much on the functional and the mesh.", "The run for the linear response has 5.4 times as many states at the Fermi level as the ground state's, so its coupling could be that of another state. Relaxed again, its volume is 2.0% smaller. The run's numbers follow all the same. They may be far off.", "The DFT code relaxed the crystal again in PBEsol, where its volume is 2.0% smaller. Linear response gave its harmonic phonons and their coupling to the electrons, with spin–orbit coupling, on a mesh that stands for a supercell 12 Å wide. The electrons' smearing of 0.4 eV, with which the phonons were calculated, can hide a weak charge-density wave. For the sums over the Fermi surface, the phonons and their coupling were interpolated onto a much denser mesh.", "Coupling: λ = 0.06, with 0.11 states per eV per atom at PBEsol's Fermi level. The phonons that couple have a logarithmic mean of 23.4 meV and a root mean square of 26.3 meV, so λ⟨ω²⟩ = 42 meV². That product goes inversely as the mass of the atoms that move, so it weighs light atoms most, and compares the strength of scattering only between crystals of like masses. The highest phonon is 34.4 meV.", "Phonons under 28.9 meV give half of λ. By wavevector, the 9% of the zone that couples most strongly gives half. The three lowest of the 36 branches give 10%. By the atoms that move, Os gives 0.02 and Se gives 0.04.", "Transition: the isotropic Eliashberg equations give none down to 0.1 K with an assumed repulsion of μ* = 0.13, or even 0.10.", "The coupling makes the electrons 1 + λ = 1.06 times as heavy, and with that their heat capacity over the temperature is γ = 0.81 mJ/(mol K²) per formula unit. The bands alone give a plasma energy of E = 0.7 eV and a Fermi speed of v = 0.17 × 10⁶ m/s, in the mean over directions. With no isotropic transition, no gap, penetration depth or coherence length is given.", "With an eighth of the points on the mesh for the Fermi surface, λ comes out 30% higher. That is usually mostly the coarser mesh's own error, and no error bar. The density of states on the mesh for the Fermi surface is 17% above the converged one, so λ is probably about as much too high. The figure that is given for the states at the Fermi level is the converged one, and not the mesh's. The phonons' own mesh wasn't refined.", "The remaining notes are on the crystal's structure and ground state.", "The ground state's bands, in r²SCAN, touch or overlap only slightly, and that functional can close a real gap.", "Spin–orbit coupling takes the ground state's density of states at the Fermi level from 0.02 to 0.20 per eV per atom."]}, "run_times": {"this_property": ["PBEsol single point, 2 runs (12 atoms): 9 s (54 k-points) and 16 s (432 k-points) on 4 vCPUs (Intel Xeon).", "PBEsol relaxation (12 atoms, 250 k-points, 5 steps): 17 s on 4 vCPUs (Intel Xeon).", "PBEsol+SOC DFPT electron–phonon coupling with its ground state, Boltzmann resistivity and Eliashberg equations (12 atoms, 6×6×6 k-mesh, 2×2×2 q-mesh, 14×14×14 fine k- and q-mesh): 3.1 h on 60 vCPUs (AMD EPYC).", "Together these used 185 vCPU-hours."]}}